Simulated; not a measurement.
{"formula": "CaLaAgSe3", "space_group": "Cmcm", "property": "effective masses", "method": {"name": "r²SCAN+rVV10 without spin–orbit coupling or phonons, as the bare bands' conductivity masses, averaged over each edge's carriers at 300 K", "program": "The DFT code and BoltzTraP2 26.3.1", "known_error": "In our tests against HSE06 with spin–orbit coupling, r²SCAN's mean masses were 8% off for the electrons of 12 semiconductors and 13% off for the holes of nine, which were mostly too light."}, "notes": ["A carrier's mass is the harmonic mean over directions.", "The distance to the next band is the least at one k-point, among the states within 0.1 eV of the edge.", "Coordinates of k are in the reciprocal axes of the conventional cell.", "The remaining notes are on the crystal's structure and ground state.", "r²SCAN+rVV10 puts Cu's and Ag's filled d levels too high, so such a compound's gap is typically 0.6 to 1.1 eV too narrow, and can close."], "structure": {"cell": {"a": 4.165, "b": 13.494, "c": 11.115}, "sites": [["Ag", "4c", 0, 0.4792, 0.25], ["Ca", "4c", 0, 0.7593, 0.25], ["La", "4a", 0, 0, 0], ["Se", "4c", 0, 0.101, 0.25], ["Se", "8f", 0, 0.3515, 0.0736]], "relaxed_in": "r²SCAN+rVV10", "starting_structure": "a calculated one from the Alexandria database"}, "values": {"electron_mass_mₑ": 1.0, "electron_masses_by_direction_mₑ": {"along a": 0.55, "along c": 1.5, "along b": 2.1}, "electron_density_of_states_mass_mₑ": 1.5, "effective_density_of_conduction_states_at_300_K_per_cm3": 4.5e+19, "conduction_bottom_at": "zone-boundary point k = (0, 1, 0)", "distance_to_the_next_conduction_band_eV": 0.03, "hole_mass_mₑ": 1.1, "hole_masses_by_direction_mₑ": {"along c": 0.66, "along a": 1.4, "along b": 2.1}, "hole_density_of_states_mass_mₑ": 1.2, "effective_density_of_valence_states_at_300_K_per_cm3": 3.2e+19, "valence_top_at": "Γ", "distance_to_the_next_valence_band_eV": 0.05}, "ground_state": {"method": "r²SCAN+rVV10", "program": "dft", "energy_above_hull_meV_per_atom": 83, "magnetic_order": "none"}, "run_times": {"this_property": ["r²SCAN+rVV10 single point with band energies, 6 runs (12 atoms, 40 k-points): from 10 s (bands at 42 k-points) to 25 s (bands at 186 k-points) on 16 vCPUs (AMD EPYC), summing to 1.8 min.", "r²SCAN+rVV10 single point with band energies (12 atoms, 40 k-points, bands at 1 k-point): 13 s on 4 vCPUs (AMD EPYC).", "BoltzTraP2, band interpolation and Boltzmann transport (12 atoms, 6 bands, 482 irreducible k-points): 13 s on 4 vCPUs (AMD EPYC).", "Together these used 31 vCPU-minutes."]}}